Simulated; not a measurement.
{"formula": "Li5V(PO4)2F2", "space_group": "P2_1/c", "property": "refractive index and optical absorption", "method": {"name": "r²SCAN+U by independent particles, moved to HSE06's gap, without excitons, local fields, phonons or spin–orbit coupling", "program": "dft", "known_error": "We have no test on magnets, and in our tests on 54 other crystals with direct gaps over 1.2 eV, it missed the refractive index measured below the gap by 3% on average."}, "notes": ["In a magnet one shift for all transitions is crude, and those within an ion's own shell, which colour many such crystals, are missing.", "The onsets share the error of HSE06's gap. In our tests on seven magnetic oxides of Ti or V, HSE06's gap was 0.9 to 2.2 eV wider than the measured one.", "Coordinates of k are in the reciprocal axes of the conventional cell.", "The remaining notes are on the crystal's structure and ground state.", "In our tests on oxides, the gap in r²SCAN with a U missed measured ones by 0.5 eV on average, and was about as often too wide as too narrow.", "r²SCAN+U can choose the wrong magnetic order, or give one to a crystal that really has none."], "caution": "The crystal's structure or ground state is in some doubt; see the notes after the results.", "structure": {"cell": {"a": 6.362, "b": 10.755, "c": 10.357, "beta": 89.95}, "sites": [["Li", "2a", 0, 0, 0], ["Li", "2c", 0, 0, 0.5], ["Li", "4e", 0.0095, 0.166, 0.2689], ["Li", "4e", 0.2408, 0.0825, 0.7724], ["Li", "4e", 0.2446, 0.7237, 0.0258], ["Li", "4e", 0.4628, 0.6629, 0.2556], ["V", "2b", 0.5, 0, 0], ["V", "2d", 0.5, 0, 0.5], ["P", "4e", 0.2405, 0.5792, 0.7443], ["P", "4e", 0.248, 0.2448, 0.5237], ["O", "4e", 0.0454, 0.5122, 0.6951], ["O", "4e", 0.053, 0.1836, 0.4679], ["O", "4e", 0.2379, 0.7181, 0.7159], ["O", "4e", 0.2572, 0.2441, 0.6719], ["O", "4e", 0.261, 0.1186, 0.9744], ["O", "4e", 0.2619, 0.5565, 0.8915], ["O", "4e", 0.4405, 0.5176, 0.6842], ["O", "4e", 0.4426, 0.1766, 0.4651], ["F", "4e", 0.2741, 0.5293, 0.133], ["F", "4e", 0.2889, 0.625, 0.4401]], "relaxed_in": "r²SCAN+U (U = 1 eV on V)", "starting_structure": "a measured one from the Crystallography Open Database"}, "values": {"refractive_index_at_long_wavelengths": 1.62, "electronic_permittivity": 2.61, "refractive_index_at_589_nm": 1.63, "refractive_index_at_589_nm_by_polarisation": {"at 35° from a": 1.62, "along b": 1.63, "at 35° from c": 1.64}, "birefringence_at_long_wavelengths": 0.022, "birefringence_at_589_nm": 0.025, "abbe_number": 59, "onset_of_direct_absorption_at_1_per_μm_eV": 5.21, "onset_above_band_gap_eV": 1.6, "onset_of_direct_absorption_at_10_per_μm_eV": 5.27, "direct_absorption_at_589_nm_per_μm": 0, "efficiency_of_an_ideal_solar_cell_0.5_μm_thick_by_direct_absorption_percent": 0.1}, "ground_state": {"method": "r²SCAN+U", "program": "dft", "energy_above_hull_meV_per_atom": 5, "magnetic_order": "ferrimagnetic", "kind_of_order_is_decided_in_this_method": false}, "notes_on_the_results": {"notes": ["Every transition is moved up by 1.65 eV, which makes the least direct gap 3.61 eV, as in HSE06. That is also its band gap.", "The transition across r²SCAN+U's least direct gap, at the zone-boundary point k = (0.5, 0, 0), is forbidden or nearly so: its Kane energy 2|p|²/m is under 0.01 eV. No transition at that point up to 3.0 eV higher has a mean Kane energy of 1 eV.", "Direct absorption that is under 1 per μm, but can still matter in a thick piece, begins at the least direct gap of 3.61 eV.", "The polarisations' onsets lie close together: their spread, from where one reaches 1 per μm to where all do, is 0.02 eV.", "Up to 11 eV, the mean ε₂, smoothed by 0.1 eV, has 5 peaks, of which the lowest in energy and the most prominent are 0.74 at 5.4 eV, 0.61 at 6.7 eV, 0.85 at 8.0 eV and 1.5 at 8.6 eV.", "The remaining notes are on the crystal's structure and ground state.", "The magnetic order is undecided, since the lowest states are too close to rank with confidence. Its opposed V moments are equal, as in an antiferromagnet, and it counts as ferrimagnetic only because no symmetry relates their sites."]}, "run_times": {"this_property": ["HSE06 single point with band energies (72 atoms, 12 k-points, bands at 6 k-points, spin-polarised): 2.0 min on 32 vCPUs (AMD EPYC).", "r²SCAN+U single point with independent-particle optics (72 atoms, 54 k-points, 392 bands, k·p interpolation between the k-points, spin-polarised): 4.1 min on 16 vCPUs (AMD EPYC).", "r²SCAN+U single point with independent-particle optics (72 atoms, 54 k-points, 1 k-point for the optics, 113 empty bands, spin-polarised): 3.6 min on 16 vCPUs (AMD EPYC).", "Together these used 3.1 vCPU-hours."]}}